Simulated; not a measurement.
{"formula": "La3Ge2", "space_group": "P4/mbm", "property": "magnetic moments under pressure", "method": {"name": "r²SCAN, from cells of slightly less and more volume with the shape and atoms relaxed, at 0 K", "program": "dft", "known_error": "In our tests of r²SCAN on three strongly magnetic metals, the net moment's fall with pressure was within 12% of the measured one in two of them, but three times too small in YFe₂, and in 29 crystals whose d ln m/d ln V was 1 or more, another meta-GGA found no magnetic order in half, and typically differed by a factor of two in the rest."}, "caution": "The crystal's structure or ground state is in some doubt; see the notes after the results.", "structure": {"cell": {"a": 8.053, "c": 4.469}, "sites": [["La", "2a", 0, 0, 0], ["La", "4h", 0.1739, 0.6739, 0.5], ["Ge", "4g", 0.3837, 0.8837, 0]], "relaxed_in": "r²SCAN", "starting_structure": "a calculated one from the Alexandria database"}, "values": {"log_moment_slope_with_log_volume": 0.75, "hydrostatic_bulk_modulus_GPa": 57.6}, "ground_state": {"method": "r²SCAN", "program": "dft", "energy_above_hull_meV_per_atom": 68, "magnetic_order": "ferromagnetic", "kind_of_order_is_decided_in_this_method": false}, "notes_on_the_results": {"notes": ["With 2% less and more volume (steps of 0.02 in ln V), and the shape and atoms relaxed, in the same magnetic order, the pressure changes by +1.20 and −1.11 GPa, which is a bulk modulus of 57.6 GPa. Each 1% of volume changes a by 0.30% and c by 0.40%.", "The integral of the spin density's size, which is 0.17 μB per atom, changes by −1.51% when squeezed and by +1.48% when stretched, so d ln m/d ln V is 0.75. The net moment changes by −0.010 and +0.010 μB per formula unit.", "The remaining notes are on the crystal's structure and ground state.", "The magnetic order is undecided, since a rougher run with opposed spins, which are slight within the atomic spheres, ended near or below parallel spins and wasn't followed up. DFT often gives a metal weak moments that the real one lacks, so this one's may not be real."]}, "run_times": {"this_property": ["r²SCAN relaxation in a fixed cell, 5 runs (10 atoms, 300 k-points, spin-polarised): from 13 s (2 steps) to 44 s (3 steps) on 16 vCPUs, summing to 1.9 min."]}}